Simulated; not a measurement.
{"formula": "La3Pd4Cu2", "space_group": "C2/m", "property": "Bader charges", "method": {"name": "r²SCAN, with Bader's analysis of the density", "program": "our DFT code", "known_error": "In our tests on over 100 crystals, our DFT code's and VASP's mean charges of an element differed by 0.01 e in the median, and by about 0.3 e at most, in perchlorates, where our DFT code's match a calculation with all the electrons."}, "notes": ["A Bader charge is not an oxidation state: in a salt it's usually smaller, and in an alloy it also counts how the atoms share the space.", "Our own script averages the atoms' charges, and gives any maximum of the density on a bond between two like atoms of a non-metal or metalloid to those atoms.", "Electrons between the atoms, as in an electride, count as an atom's unless the density has a maximum there."], "structure": {"cell": {"a": 10.965, "b": 4.393, "c": 8.66, "beta": 109.12}, "sites": [["La", "2a", 0, 0, 0], ["La", "4i", 0.3342, 0, 0.3302], ["Pd", "4i", 0.0607, 0, 0.3862], ["Pd", "4i", 0.2854, 0, 0.9337], ["Cu", "4i", 0.3882, 0, 0.7161]], "relaxed_in": "r²SCAN", "starting_structure": "a calculated one from the Alexandria database"}, "values": {"mean_charges_e": {"La": 1.58, "Pd": -0.99, "Cu": -0.39}, "mean_basin_volumes_Å3": {"La": 21.8, "Pd": 24.0, "Cu": 17.7}}, "ground_state": {"method": "r²SCAN", "program": "our DFT code", "energy_above_hull_meV_per_atom": 31, "magnetic_order": "none"}, "run_times": {"this_property": ["Our DFT code, r²SCAN single point with Bader charges (9 atoms, 480 k-points): 21 s on 16 vCPUs (AMD EPYC)."]}}